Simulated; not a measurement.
{"material": "amorphous Hf₄₇Ta₃₇W₁₆ oxide", "family": "optical oxide films and glasses", "design": {"base": "Hf", "second": "Ta", "second_percent": 37, "third": "W", "third_percent": 16, "fourth": null, "fourth_percent": 0}, "nominal_atomic_percent": {"Hf": 14.05, "O": 70.1, "Ta": 11.06, "W": 4.78}, "method": "One cell of this glass, which learned potentials quenched from the melt and DFT then relaxed. One cell's values scatter about the glass's. Springs kept the hot anions from pairing. So fast a quench leaves more disorder than a real glass has, and the composition may really crystallise or unmix. VASP then calculated the cells in r²SCAN+rVV10 at one k-point, without spin. A cell counts as relaxed if no force is over 0.15 eV/Å. A learned potential proposes how the ions follow a strain or a field, and directions in which it slides are pinned. That can leave one cell's modulus a fifth too high. The moduli are Voigt's averages, an upper bound. Neighbours are counted within 1.32 times the cation's usual distance to its three nearest anions, and their means are over the cations. The mean bond length averages each kind of bond's median. The formation energy is from the elements' crystals and molecules, whose runs had their own cutoff and k-meshes, with no correction. The electrons' responses are plain r²SCAN's. The spectrum is of independent electrons on a finer mesh, with the empty bands raised by HSE06's shift. Tauc's line is fitted where α is 30,000 to 200,000 per cm, and no gap is given where it ends well below the cells' lowest transitions. The index is at 633 nm, from ε∞ in a finite field, with that spectrum's dispersion.", "check_against_measurements": {"summary": "Against measurements on dense films and bulk glasses of oxides and oxynitrides, this method's mean error, and its root-mean-square error in a change, were: density 1% low and 5% (45 cases); Young's modulus 18% low and 21% (29 cases); index 1% high and 3% (34 cases); dielectric constant κ 3% low and 37% (76 cases); Tauc gap 13% low and 23% (31 cases, and 1 with no value). Over amorphous materials of all sorts, they were 1% high and 2% for 50 bond lengths, and 1% high and 13% for 53 coordination numbers. No formation energy or thermal conductivity was compared.", "properties": {"density": {"bar": "met", "least_change_taken_as_resolved": "12%"}, "Young's modulus": {"bar": "missed, with an error in a change of 21% (23% among films), against a bar of 11% and 64% for predicting no change", "least_change_taken_as_resolved": "26%"}, "refractive index": {"bar": "missed, with an error in a change of 4.1% among films, against a bar of 3.5% and 19% for predicting no change", "least_change_taken_as_resolved": "7%"}, "dielectric constant κ": {"bar": "missed, with an error in a change of 37% (45% among films), against a bar of 15% and 90% for predicting no change", "least_change_taken_as_resolved": "57%"}, "Tauc gap": {"bar": "missed, with an error in a change of 23%, against a bar of 9% and 39% for predicting no change", "least_change_taken_as_resolved": "26%"}, "mean bond length": {"bar": "missed, with an error in a change of 2.7% among films, against a bar of 2% and 22% for predicting no change", "least_change_taken_as_resolved": "4%"}, "mean coordination number": {"bar": "missed, with an error in a change of 13% (15% among films), against a bar of 10% and 69% for predicting no change", "least_change_taken_as_resolved": "17%"}}}, "atoms_in_the_cell": {"Hf": 14, "O": 73, "Ta": 12, "W": 5}, "density_g_per_cm3": 7.848, "youngs_modulus_gpa": 101.468, "mean_coordination": 6.129, "mean_bond_length_angstrom": 2.022, "formation_energy_ev_per_atom": -3.131, "bulk_modulus_gpa": 72.005, "shear_modulus_gpa": 40.102, "failures": [], "structure_from_the_learned_potential": {"cubic_cell_side_angstrom": 11.323, "positions_angstrom": {"Hf": [[0.119, 6.629, 6.462], [8.075, 5.295, 8.086], [5.942, 2.975, 8.608], [9.678, 8.118, 9.594], [8.69, 2.481, 5.95], [8.846, 7.685, 1.378], [10.642, 3.115, 9.316], [7.31, 8.298, 6.835], [1.112, 6.779, 10.326], [10.054, 4.875, 0.363], [8.581, 0.172, 8.574], [2.764, 2.197, 9.092], [0.796, 2.985, 6.387], [9.731, 9.079, 4.295]], "O": [[2.097, 6.051, 3.173], [9.762, 7.855, 5.868], [5.476, 5.279, 0.006], [10.28, 2.892, 7.237], [7.713, 9.315, 5.076], [8.333, 7.334, 8.35], [8.783, 0.662, 6.724], [9.664, 5.379, 6.68], [4.292, 8.142, 0.63], [0.838, 7.686, 4.615], [0.65, 9.081, 10.121], [6.278, 5.019, 8.888], [7.228, 9.917, 8.186], [1.904, 7.453, 6.871], [7.459, 0.696, 1.765], [4.076, 3.729, 9.432], [5.458, 7.96, 7.062], [9.808, 5.965, 2.052], [2.814, 2.874, 6.97], [4.454, 5.801, 2.38], [4.452, 1.167, 8.723], [0.397, 4.914, 10.278], [7.91, 8.27, 10.772], [1.363, 1.436, 5.171], [5.454, 11.055, 6.622], [3.813, 3.829, 4.495], [6.28, 3.9, 2.19], [5.252, 7.889, 4.194], [6.618, 3.029, 10.618], [1.25, 7.202, 1.072], [1.307, 4.876, 6.197], [2.817, 7.36, 9.327], [10.393, 2.454, 4.705], [2.98, 3.551, 1.686], [11.128, 7.07, 8.524], [8.183, 4.131, 4.658], [10.035, 0.73, 2.338], [1.096, 1.654, 2.408], [4.975, 1.886, 2.845], [7.703, 3.319, 7.504], [4.026, 9.708, 8.454], [2.159, 2.228, 10.957], [10.565, 8.158, 2.714], [5.239, 3.664, 6.801], [7.363, 6.309, 6.195], [1.66, 0.245, 9.179], [8.151, 7.261, 3.596], [2.943, 5.817, 11.176], [6.804, 1.053, 8.759], [6.709, 8.188, 1.616], [7.35, 1.495, 4.525], [3.907, 5.812, 7.836], [10.374, 1.065, 9.203], [9.194, 4.513, 9.611], [10.677, 5.717, 4.438], [0.409, 4.59, 1.74], [5.397, 7.381, 9.64], [8.63, 3.51, 1.0], [10.283, 6.944, 11.097], [3.027, 8.421, 2.934], [3.398, 9.03, 5.89], [8.567, 0.216, 10.894], [10.846, 10.686, 4.526], [5.819, 10.52, 3.417], [9.829, 9.363, 0.478], [1.059, 3.01, 8.465], [5.757, 10.181, 10.376], [7.986, 5.833, 0.393], [3.689, 6.228, 5.391], [11.199, 0.048, 0.191], [8.551, 9.756, 2.537], [10.872, 2.83, 0.031], [10.029, 9.984, 8.838]], "Ta": [[0.261, 6.459, 2.9], [4.36, 5.71, 9.826], [3.62, 7.946, 7.618], [5.979, 8.506, 11.026], [4.377, 3.965, 2.761], [8.753, 5.819, 4.954], [6.627, 8.696, 3.499], [2.808, 7.735, 4.715], [1.196, 2.944, 1.075], [0.035, 1.075, 3.919], [3.677, 4.496, 6.348], [3.145, 7.015, 1.623]], "W": [[9.248, 10.987, 1.108], [0.202, 10.817, 9.856], [6.403, 0.879, 3.168], [7.019, 4.24, 0.563], [5.429, 10.907, 8.317]]}}, "structure_relaxed_by_dft": {"cubic_cell_side_angstrom": 11.266, "positions_angstrom": {"Hf": [[0.109, 6.592, 6.422], [8.043, 5.25, 8.045], [5.91, 2.934, 8.576], [9.639, 8.063, 9.574], [8.663, 2.478, 5.91], [8.772, 7.637, 1.373], [10.613, 3.104, 9.302], [7.336, 8.23, 6.78], [1.102, 6.739, 10.283], [9.975, 4.828, 0.408], [8.577, 0.169, 8.502], [2.76, 2.144, 9.034], [0.785, 2.963, 6.366], [9.667, 9.048, 4.26]], "O": [[2.112, 6.025, 3.171], [9.648, 7.82, 5.852], [5.443, 5.258, 0.029], [10.219, 2.889, 7.242], [7.651, 9.291, 5.036], [8.306, 7.278, 8.314], [8.802, 0.646, 6.645], [9.613, 5.325, 6.63], [4.263, 8.149, 0.62], [0.818, 7.661, 4.581], [0.622, 8.98, 10.095], [6.241, 4.984, 8.868], [7.234, 9.857, 8.116], [1.88, 7.437, 6.835], [7.427, 0.749, 1.74], [4.033, 3.704, 9.392], [5.465, 7.918, 6.983], [9.719, 5.917, 2.107], [2.811, 2.834, 6.924], [4.473, 5.828, 2.391], [4.461, 1.157, 8.642], [0.417, 4.843, 10.279], [7.863, 8.188, 10.698], [1.385, 1.37, 5.216], [5.448, 10.965, 6.546], [3.742, 3.848, 4.461], [6.254, 3.887, 2.227], [5.133, 7.913, 4.144], [6.538, 2.969, 10.589], [1.213, 7.16, 1.089], [1.31, 4.858, 6.178], [2.803, 7.278, 9.265], [10.403, 2.465, 4.709], [2.96, 3.608, 1.613], [11.069, 6.98, 8.503], [8.154, 4.079, 4.587], [9.995, 0.749, 2.351], [1.152, 1.657, 2.428], [4.891, 1.908, 2.812], [7.662, 3.283, 7.466], [4.012, 9.646, 8.417], [2.136, 2.179, 10.895], [10.487, 8.122, 2.685], [5.227, 3.637, 6.756], [7.328, 6.235, 6.148], [1.689, 0.198, 9.111], [8.077, 7.246, 3.564], [2.934, 5.811, 11.154], [6.803, 1.038, 8.678], [6.666, 8.182, 1.596], [7.281, 1.49, 4.518], [3.908, 5.779, 7.791], [10.373, 1.036, 9.15], [9.153, 4.489, 9.584], [10.643, 5.69, 4.452], [0.394, 4.569, 1.773], [5.363, 7.355, 9.563], [8.566, 3.465, 1.029], [10.229, 6.881, 11.074], [2.933, 8.433, 2.883], [3.356, 9.05, 5.872], [8.543, 0.247, 10.81], [10.81, 10.615, 4.515], [5.758, 10.498, 3.365], [9.736, 9.319, 0.462], [1.074, 2.997, 8.428], [5.753, 10.158, 10.295], [7.933, 5.797, 0.41], [3.673, 6.253, 5.407], [11.174, 0.039, 0.206], [8.489, 9.743, 2.539], [10.78, 2.789, 0.07], [9.998, 9.914, 8.783]], "Ta": [[0.263, 6.44, 2.875], [4.335, 5.678, 9.766], [3.63, 7.901, 7.541], [5.946, 8.476, 10.953], [4.337, 3.975, 2.734], [8.707, 5.778, 4.877], [6.557, 8.685, 3.477], [2.809, 7.746, 4.674], [1.19, 2.925, 1.064], [0.089, 1.056, 3.927], [3.655, 4.468, 6.317], [3.136, 6.991, 1.61]], "W": [[9.207, 10.969, 1.101], [0.219, 10.741, 9.806], [6.343, 0.919, 3.131], [6.959, 4.205, 0.574], [5.432, 10.828, 8.25]]}}, "run_times": ["melt and quench on the learned potential PET-MAD-S 1.6 (with VASP's single points, to correct its pressure), 6 runs (97 to 104 atoms): 8,355 to 15,419 s each on 4 vCPUs (AMD EPYC).", "r²SCAN+rVV10 relaxation in VASP, 6 runs (97 to 104 atoms): 431 to 1,634 s each on 16 vCPUs (AMD EPYC, Intel Xeon).", "r²SCAN response to a field in VASP, 4 runs (97 to 104 atoms): 2,169 to 3,752 s each on 16 vCPUs (AMD EPYC, Intel Xeon).", "r²SCAN response to a field in VASP (again, by damped steps, as the Born charges had missed their sum rule) (97 atoms): 3,104 s on 16 vCPUs (AMD EPYC).", "r²SCAN+rVV10 force constants in VASP, 4 runs (97 to 104 atoms): 596 to 820 s each on 16 vCPUs (AMD EPYC, Intel Xeon).", "r²SCAN+rVV10 elastic constants in VASP, 5 runs (97 to 104 atoms): 1,424 to 1,932 s each on 16 vCPUs (AMD EPYC, Intel Xeon).", "HSE06 levels in VASP, 4 runs (97 to 104 atoms): 266 to 383 s each on 16 vCPUs (AMD EPYC, Intel Xeon).", "r²SCAN optical spectrum in VASP, 4 runs (97 to 104 atoms): 764 to 1,155 s each on 16 vCPUs (AMD EPYC, Intel Xeon).", "r²SCAN+rVV10 elastic constants in VASP, with no result: 976 s on 16 vCPUs (Intel Xeon)."]}